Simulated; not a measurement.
{"formula": "Ac2HgF8", "space_group": "C2/m", "property": "Bader charges", "method": {"name": "r²SCAN, with Bader's analysis of the density", "program": "our DFT code", "known_error": "In our tests on over 100 crystals, our DFT code's and VASP's mean charges of an element differed by 0.01 e in the median, and by about 0.3 e at most, in perchlorates, where our DFT code's match a calculation with all the electrons."}, "notes": ["Sites are numbered by element in the order of the structure's list, and are given only where an element's atoms differ by 0.05 e or more.", "A Bader charge is not an oxidation state: in a salt it's usually smaller, and in an alloy it also counts how the atoms share the space.", "Our own script averages the atoms' charges, and gives any maximum of the density on a bond between two like atoms of a non-metal or metalloid to those atoms.", "The values leave out spin–orbit coupling.", "The remaining notes are on the crystal's structure and ground state.", "The gap of a halide in r²SCAN is typically 25 to 35% too narrow, by our tests.", "With spin–orbit coupling a gap in r²SCAN is usually too narrow, so it needn't be nearer the real one than the gap without."], "values": {"mean_charges_e": {"Hg": 1.38, "Ac": 2.5, "F": -0.8}, "charges_of_unlike_sites_e": {"F1": -0.75, "F2": -0.82, "F3": -0.83, "F4": -0.79}, "mean_basin_volumes_Å3": {"Hg": 17.5, "Ac": 19.8, "F": 12.9}}, "structure": {"cell": {"a": 14.52, "b": 4.233, "c": 5.654, "beta": 112.35}, "sites": [["Hg", "2a", 0, 0, 0], ["Ac", "4i", 0.3353, 0, 0.3367], ["F", "4i", 0.0974, 0, 0.7885], ["F", "4i", 0.1645, 0, 0.3848], ["F", "4i", 0.2848, 0, 0.8676], ["F", "4i", 0.4872, 0, 0.7365]], "relaxed_in": "r²SCAN", "starting_structure": "a calculated one from the Alexandria database"}, "ground_state": {"method": "r²SCAN", "program": "our DFT code", "energy_above_hull_meV_per_atom": 37, "magnetic_order": "none"}, "run_times": {"this_property": ["Our DFT code, r²SCAN single point with Bader charges (11 atoms, 243 k-points): 49 s on 4 vCPUs (Intel Xeon)."]}}